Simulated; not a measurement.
{"formula": "Ag4CuSn3Se8", "space_group": "C2/m", "property": "orbital make-up of the electronic states", "method": {"name": "r²SCAN, with Löwdin's projections of the states", "program": "our DFT code", "known_error": "In our tests on 61 crystals, our DFT code and VASP agreed within 0.05 eV on a centre and 1 point on a share nine times in ten, but another choice of orbitals often changes a share by 10 to 60% of itself, and typically moves a centre by 0.1 eV, or by 0.3 for an early metal's d and 0.7 for a metal's p."}, "notes": ["Our DFT code projects the states on free atoms' orbitals, made orthogonal by Löwdin's method, and our own script averages over energy, so counts and shares are approximate.", "A shell's centre is the mean energy of the middle 80% of its filled states, over all its element's atoms, and its marks are the means around their 10% and 90% points. Its count includes its share of the bonds, so a formally empty shell has one too.", "Energies are from the Fermi level, and states are counted down to −12 eV, or −17 for Sn 5s, Sn 5p and Se 4p. A shell may have gaps between its marks, so its centre is a mean and needn't be a level. Weight in a distant band can pull a mark far out, and the centre too.", "Densities of states are of both spins, and are converged to about 5%, except beside narrow peaks and in dips. Those at the Fermi level are averaged over about 0.1 eV, so beside a steep edge they take in its tail.", "The rest of the states lies in shells that aren't named, such as most elements' outer s, or in no orbital, as between the atoms. Most metals' empty p shells aren't projected on, so their neighbours' counts and shares take in part of that weight.", "These states are calculated without spin–orbit coupling, which would split Se 4p and Sn 5p."], "caution": "The crystal's structure or ground state is in some doubt; see the notes after the results.", "values": {"filled_shells": {"Ag 4d": {"electrons_per_atom": 9.8, "centre_eV": -4.01, "lower_mark_eV": -5.0, "upper_mark_eV": -2.6}, "Cu 3d": {"electrons_per_atom": 9.6, "centre_eV": -2.68, "lower_mark_eV": -4.0, "upper_mark_eV": -1.6}, "Sn 5s": {"electrons_per_atom": 1.6, "centre_eV": -6.85, "lower_mark_eV": -11.1, "upper_mark_eV": -1.5}, "Sn 5p": {"electrons_per_atom": 1.9, "centre_eV": null, "lower_mark_eV": null, "upper_mark_eV": -1.7}, "Se 4p": {"electrons_per_atom": 4.6, "centre_eV": -3.32, "lower_mark_eV": -6.1, "upper_mark_eV": -1.0}}, "states_at_the_fermi_level_per_eV_per_atom": 0.28, "mean_states_per_eV_per_atom_in_ranges_from_the_fermi_level": {"−1.5 to 0 eV": 0.44, "−0.3 to 0 eV": 0.33, "0 to 0.3 eV": 0.3, "0 to 1.5 eV": 0.21}, "shares_at_the_fermi_level_percent": {"Se 4p": 57, "Sn 5s": 15, "Cu 3d": 9, "Ag 4d": 6, "Sn 5p": 4, "the rest": 9}, "states_at_the_fermi_level_per_eV_per_atom_of_its_element": {"Ag 4d": 0.072, "Cu 3d": 0.39, "Sn 5s": 0.22, "Sn 5p": 0.061, "Se 4p": 0.32}}, "structure": {"cell": {"a": 13.831, "b": 7.829, "c": 7.994, "beta": 124.83}, "sites": [["Ag", "2a", 0, 0, 0], ["Ag", "2b", 0, 0.5, 0], ["Ag", "4e", 0.25, 0.25, 0], ["Cu", "2c", 0, 0, 0.5], ["Sn", "2d", 0, 0.5, 0.5], ["Sn", "4f", 0.25, 0.25, 0.5], ["Se", "4i", 0.2495, 0, 0.2462], ["Se", "4i", 0.2734, 0, 0.7722], ["Se", "8j", -0.0006, 0.222, 0.7231]], "relaxed_in": "r²SCAN", "starting_structure": "a calculated one from the Alexandria database"}, "ground_state": {"method": "r²SCAN", "program": "our DFT code", "energy_above_hull_meV_per_atom": 35, "magnetic_order": "antiferromagnetic"}, "notes_on_the_results": {"notes": ["Part of Sn 5p lies far down, among the s bands, which pull its lower mark down to −13.7 eV, and can pull its centre too, which comes out at −5.40 eV, so neither is given as a value.", "Within 1.5 eV of the Fermi level the density of states, per eV and atom and averaged over about 0.1 eV, is highest (0.75) at the lower end of that range. Unaveraged, it is under 0.002, as in a gap or a very light band, from about +1.22 to +1.52 eV.", "The remaining notes are on the crystal's structure and ground state.", "DFT often gives a metal weak moments that the real one lacks, so this one's may not be real."]}, "run_times": {"this_property": ["Our DFT code, r²SCAN single point with density of states (32 atoms, 6×6×6 k-mesh, 10×10×10 k-mesh for the density of states, spin-polarised): 28 min on 16 vCPUs (Intel Xeon)."]}}